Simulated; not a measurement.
{"material": "P2₁/c HfO₂(10-1) on P4/mmm TiAl(101)", "what": "A dielectric film's permittivity, and the inverse capacitance of its ideal interface, calculated in r²SCAN+rVV10", "check_against_measurements": "The interface capacitance from this method failed its check against measurements, so it is only an ideal, abrupt interface's and shouldn't be taken for a real device's. On six measured capacitors it did worse than guessing, being about 60 m²/F too low for two of amorphous Al₂O₃, for which sapphire stood in, and from 7 too low to 9 too high for the others. The permittivities were far better than guessing, but also missed the bars that were set beforehand: the static one through a few crystals with soft modes, and the electronic one narrowly.", "cell": {"method": "Both lattices are from r²SCAN+rVV10 in VASP, and the electrode is strained to fit the film. This is the pair's smallest fit, whose faces needn't be those that would grow. The learned potential PET-MAD, with D3's dispersion, relaxed 32 placings and chose the endings and how the two lie. r²SCAN+rVV10 in our DFT code then relaxed the stack to 0.01 eV/Å, within any symmetry that it nearly had, and with the electrode's last 3 Å held where that potential left it. The DFT runs have no spin. It wasn't searched for unstable modes, and nothing tests whether the two would react.", "film": {"bulk_lattice_lengths_A": [5.093, 5.17, 5.267], "atoms": 144, "thickness_between_outer_atoms_A": 23.9, "plane_at_the_interface_before_relaxing": "2 O"}, "electrode": {"bulk_lattice_lengths_A": [2.806, 2.806, 4.061], "atoms": 50, "thickness_between_outer_atoms_A": 9.7, "plane_at_the_interface_before_relaxing": "5 Ti and 5 Al", "strain_in_the_plane": "+4.7% and −4.5%"}, "shortest_distance_across": "1.83 Å, from the electrode's Ti to the film's O"}, "definitions": "The permittivity is along the film's normal. For a film of thickness t, 1/C per area is t/(ε ε₀) plus this one interface's inverse capacitance, and a capacitor's other interface adds its own. t counts from where the film would begin if all its atoms had the density of its middle, and each Å by which that plane is moved into the film adds 11.29/ε m²/F. A negative value only means that the film acts thinner than t. The added oxide thickness is the same quantity in Å of SiO₂. The electrode's imperfect screening is included. A small part of that, the Fermi level's rise within its bands, was worked out from its levels outside the program. Here t counts from 1.27 Å above the electrode's highest atom. Our DFT code's own output counts t from the input's dielectric_boundary, midway between the two sides, and lacks that small part, so it prints another value.", "with_relaxed_ions": {"method": "r²SCAN+rVV10, on 5×2 k-points with 0.15 eV of Gaussian smearing. A charged sheet over the film draws in 3×10¹² electrons per cm², and the values come from a straight line through the potential's change in the film. The ions relax in its field, at 0 K, with the film free along its normal and in shear but clamped in its plane. Constant forces cancel those that the first relaxation left.", "program": "Our DFT code (PAW, 500 eV)", "known_error": "The permittivity was a median of 4% from measurements at room temperature, on 39 crystals, but four of the five measured above 30 came out 18 to 110% too high. The inverse capacitance failed its check, and in trials on about 40 stacks a thicker film, a tighter relaxation or an electrode's finer k-mesh moved it by up to 0.8 m²/F, but for one that then fell into another structure.", "warnings": ["Some of these results are doubtful; see the notes after them."], "errors_from_the_lines_bend_and_any_leak_alone": {"permittivity": 0.2, "inverse_capacitance_m2_per_F": 0.09}, "static_permittivity": 16.2, "inverse_interface_capacitance_m2_per_F": -0.6, "added_oxide_thickness_A": -0.2, "notes_on_the_results": {"warnings": ["The gate stack's results may be inaccurate because the permittivity varies by 1.0% near the middle of the film. Use a thicker film of one material."]}}, "with_frozen_ions": {"method": "r²SCAN+rVV10, on 5×2 k-points with 0.15 eV of Gaussian smearing. A charged sheet over the film draws in 3×10¹² electrons per cm², and the values come from a straight line through the potential's change in the film. The ions are frozen.", "program": "Our DFT code (PAW, 500 eV)", "known_error": "The permittivity was 5% too high on average, against 36 measured crystals. This inverse capacitance wasn't compared with measurements. A k-mesh twice as fine moved it by up to 0.3 m²/F on ten electrodes. VASP repeated it within 0.5 on five of the six stacks that had a value in both codes.", "errors_from_the_lines_bend_and_any_leak_alone": {"permittivity": 0.005, "inverse_capacitance_m2_per_F": 0.04}, "electronic_permittivity": 4.43, "inverse_interface_capacitance_m2_per_F": -0.6, "added_oxide_thickness_A": -0.2}, "bulk_crystal": {"method": "The dielectric response of the film's bulk crystal in r²SCAN+rVV10, along the film's normal, at 0 K and in a fixed cell", "program": "our DFT code", "known_error": "Against measurements, the electronic value was 5% too high on average (41 crystals). The static one was a median of 5% off (43), but up to 60% too high where a mode is soft, and over three times too high in rutile.", "pressure_at_this_lattice_GPa": 0.5, "static_permittivity": 16.1, "electronic_permittivity": 4.43}, "structure": {"about": "As relaxed above. The first 144 atoms are the film's.", "cell_in_the_plane_A": [[5.17, 0.0], [0.0, 13.402]], "symbols": "O Hf O O Hf O O Hf O O Hf O O Hf O O Hf O O Hf O O Hf O O Hf O O Hf O O Hf O O Hf O O Hf O O Hf O O Hf O O Hf O O Hf O O Hf O O Hf O O Hf O O Hf O O Hf O O Hf O O Hf O O Hf O O Hf O O Hf O O Hf O O Hf O O Hf O O Hf O O Hf O O Hf O O Hf O O Hf O O Hf O O Hf O O Hf O O Hf O O Hf O O Hf O O Hf O O Hf O O Hf O O Hf O O Hf O O Hf O O Hf O Ti Al Ti Al Ti Al Ti Al Ti Al Ti Al Ti Al Ti Al Ti Al Ti Al Ti Al Ti Al Ti Al Ti Al Ti Al Ti Al Ti Al Ti Al Ti Al Ti Al Ti Al Ti Al Ti Al Ti Al Ti Al", "positions_A": "5.11 2.46 40.65; 5.07 4.22 39.67; 4.02 6.18 39.77; 1.28 5.81 39.53; 0.14 0.96 39.33; 0.69 3.08 38.31; 3.33 3.96 38.72; 2.80 5.96 38.08; 3.87 1.23 37.88; 1.41 0.81 37.59; 2.45 2.75 37.34; 1.96 4.72 36.65; 4.50 5.74 36.78; 5.03 0.97 36.00; 4.00 2.95 35.86; 1.31 2.48 35.54; 0.29 4.48 35.50; 0.85 6.42 34.77; 3.44 0.77 34.74; 2.87 2.73 34.02; 3.92 4.70 33.91; 1.42 4.24 33.63; 2.45 6.19 33.50; 1.86 1.43 32.81; 4.44 2.51 32.74; 5.04 4.46 32.07; 4.00 6.44 31.94; 1.32 5.96 31.66; 0.29 1.23 31.52; 0.90 3.17 30.86; 3.48 4.26 30.76; 2.88 6.20 30.10; 3.92 1.47 29.96; 1.42 1.00 29.69; 2.45 2.97 29.55; 1.84 4.91 28.90; 4.42 6.00 28.78; 5.04 1.24 28.12; 4.00 3.21 27.98; 1.33 2.74 27.72; 0.29 4.71 27.58; 0.91 6.65 26.92; 3.49 1.03 26.80; 2.88 2.98 26.15; 3.92 4.95 26.00; 1.42 4.47 25.74; 2.45 6.45 25.60; 1.83 1.69 24.96; 4.41 2.77 24.82; 5.04 4.72 24.17; 3.99 6.68 24.02; 1.32 6.21 23.77; 0.29 1.49 23.63; 0.93 3.42 23.00; 3.52 4.51 22.82; 2.86 6.44 22.17; 3.92 1.73 22.05; 1.42 1.28 21.76; 2.45 3.24 21.64; 1.76 5.12 21.04; 4.33 6.28 20.77; 5.04 1.51 20.21; 4.01 3.44 20.10; 1.36 3.00 19.69; 0.27 4.96 19.57; 0.98 0.22 19.05; 3.64 1.41 18.71; 2.85 3.33 18.22; 3.82 5.15 18.26; 1.35 4.71 17.67; 2.48 6.69 17.82; 2.01 1.91 16.75; 5.11 9.16 40.65; 5.07 10.92 39.67; 4.02 12.88 39.77; 1.28 12.51 39.53; 0.14 7.66 39.33; 0.69 9.78 38.31; 3.32 10.66 38.72; 2.80 12.67 38.08; 3.87 7.93 37.88; 1.41 7.51 37.59; 2.45 9.45 37.33; 1.96 11.42 36.65; 4.50 12.44 36.78; 5.03 7.68 36.00; 4.00 9.65 35.86; 1.31 9.18 35.54; 0.29 11.18 35.50; 0.85 13.12 34.77; 3.44 7.47 34.74; 2.87 9.43 34.02; 3.92 11.40 33.91; 1.42 10.94 33.63; 2.45 12.89 33.50; 1.86 8.13 32.81; 4.44 9.21 32.74; 5.04 11.16 32.07; 4.00 13.14 31.94; 1.32 12.66 31.66; 0.29 7.93 31.52; 0.90 9.88 30.86; 3.48 10.96 30.76; 2.88 12.90 30.10; 3.92 8.17 29.96; 1.42 7.70 29.69; 2.45 9.67 29.55; 1.84 11.61 28.89; 4.43 12.70 28.78; 5.04 7.94 28.12; 4.00 9.91 27.98; 1.33 9.44 27.71; 0.29 11.41 27.58; 0.91 13.35 26.92; 3.50 7.74 26.79; 2.88 9.68 26.14; 3.92 11.66 26.01; 1.42 11.18 25.74; 2.45 13.15 25.60; 1.82 8.39 24.96; 4.41 9.48 24.81; 5.04 11.43 24.17; 4.00 13.40 24.03; 1.33 12.92 23.76; 0.29 8.19 23.63; 0.92 10.13 22.99; 3.52 11.23 22.83; 2.87 13.16 22.18; 3.92 8.42 22.05; 1.41 7.96 21.79; 2.45 9.95 21.66; 1.80 11.87 21.02; 4.38 12.99 20.81; 5.05 8.19 20.23; 4.03 10.12 20.11; 1.37 9.72 19.80; 0.27 11.67 19.61; 1.04 6.84 19.18; 3.73 8.09 18.65; 2.84 9.97 18.27; 3.81 11.87 18.32; 1.36 11.42 17.73; 2.52 13.35 17.82; 1.58 8.60 17.37; 2.37 3.28 6.12; 4.92 4.61 6.00; 0.75 3.28 8.40; 3.34 4.62 8.37; 4.30 3.27 10.71; 1.73 4.61 10.68; 2.66 3.28 13.03; 0.13 4.60 13.01; 1.04 3.28 15.47; 3.75 4.62 15.25; 2.37 5.96 6.12; 4.92 7.29 6.00; 0.75 5.96 8.40; 3.34 7.30 8.37; 4.33 5.96 10.66; 1.74 7.31 10.67; 2.75 5.95 12.90; 0.17 7.30 12.99; 1.21 5.90 15.21; 3.77 7.26 15.18; 2.37 8.64 6.12; 4.92 9.97 6.00; 0.75 8.64 8.40; 3.34 9.98 8.37; 4.34 8.64 10.71; 1.74 9.98 10.70; 2.72 8.64 12.99; 0.11 9.99 13.12; 1.23 8.60 15.57; 3.74 10.00 15.32; 2.37 11.32 6.12; 4.92 12.65 6.00; 0.75 11.32 8.40; 3.34 12.66 8.37; 4.33 11.32 10.74; 1.73 12.66 10.69; 2.65 11.32 13.02; 0.13 12.66 13.03; 1.18 11.40 15.72; 3.75 12.68 15.22; 2.37 0.59 6.12; 4.92 1.93 6.00; 0.75 0.59 8.40; 3.34 1.94 8.37; 4.30 0.60 10.67; 1.72 1.94 10.70; 2.76 0.61 12.98; 0.12 1.95 13.03; 1.14 0.66 15.23; 3.70 1.97 15.36"}, "run_times": ["structure search with the learned potential PET-MAD and D3 (194 atoms): 250 s on 16 vCPUs (Intel Xeon).", "r²SCAN+rVV10 relaxation of the stack in our DFT code (194 atoms): 955 s on 32 vCPUs (AMD EPYC).", "r²SCAN+rVV10 gating of the stack with frozen ions in our DFT code (194 atoms): 870 s on 32 vCPUs (AMD EPYC).", "r²SCAN+rVV10 gating of the stack with relaxed ions in our DFT code (194 atoms): 4,695 s on 60 vCPUs (Intel Xeon).", "r²SCAN+rVV10 dielectric response of the bulk crystal in our DFT code (12 atoms): 84 s on 16 vCPUs (AMD EPYC)."]}